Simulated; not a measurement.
{"material": "Si₀.₉₆₈₇₅Ge₀.₀₃₁₂₅/Si₀.₇₁₈₇₅Ge₀.₂₈₁₂₅ on Si(001)", "family": "junctions of silicon, germanium and tin", "design": {"substrate": "Si", "face": "001", "first": "Si0.96875Ge0.03125", "second": "Si0.71875Ge0.28125"}, "junction": "Si₀.₉₆₈₇₅Ge₀.₀₃₁₂₅/Si₀.₇₁₈₇₅Ge₀.₂₈₁₂₅ on Si(001)", "substrate": "Si", "face": "001", "method": "VASP. Each layer is strained to the substrate's lattice and relaxed in r²SCAN+rVV10. Its band edges are HSE06's, plus the shift that spin–orbit coupling gives the valence edge in r²SCAN. A superlattice of the two, relaxed in r²SCAN, lines them up. An alloy's conduction edge is the centre of its lowest unfolded valley. Its valence edge comes from the centre of its cell's three top levels, split again by the standard three-band formula, with its parents' calculated splitting under this strain and the cell's own strength of spin–orbit coupling.", "check_against_measurements": {"summary": "Against 19 measured junctions on (001), the barrier for holes missed by 0.10 eV on average, which passed narrowly. Most were measured by only one laboratory each, 17 have pure silicon as one side, and only three differ in tin, by up to 10%. The four barriers for electrons all join silicon to alloys with at most 35% germanium, so those in germanium-rich or tin alloys are unchecked, as are junctions of germanium with its tin alloys, the (110) face and the gaps.", "properties": {"barrier for holes": {"bar": "met", "least_change_taken_as_resolved": "0.2 eV"}, "barrier for electrons": {"bar": "missed, with only four measured junctions against the six needed, though those were 0.05 eV off on average", "least_change_taken_as_resolved": "0.2 eV"}}}, "limits": "The atoms are at rest and the interfaces abrupt. Each layer is taken as coherent and uniform, whether or not it could be grown so. This method's gaps are mostly too small, by up to about 0.3 eV in cubic III–V compounds, 0.5 in cubic II–VI ones and 0.9 in ZnO, so it can close a narrow gap that is really open. Against the centre of the top levels in cells of 256 atoms, in r²SCAN without spin–orbit coupling, an alloy's valence edge was mostly within 0.04 eV, but up to 0.12 too low in alloys of very unlike anions, whose highest, partly localised level lay up to 0.18 above it. The small cell also mixes the valleys, so the conduction edge can lie 0.3 eV above the cell's lowest level, and is then uncertain by about 0.1.", "definition": "A barrier is the step in energy that a carrier meets in passing from the first layer into the second, as the mean of the superlattice's two interfaces. For electrons it is the second layer's conduction edge less the first's, and for holes the first layer's valence edge less the second's.", "barriers_eV": {"HSE06": {"electrons": 0.081, "holes": -0.24}, "HSE06 with spin–orbit coupling": {"electrons": 0.081, "holes": -0.263}}, "alignment_as_calculated": "of type II, with electrons in the first layer and holes in the second, whose edges lie 0.83 eV apart, though its smaller barrier is near enough to zero for the method's error to change the type", "first_layer": {"material": "Si0.96875Ge0.03125", "cell": "one special quasirandom structure of 32 atoms", "unstrained_a_by_Vegards_law_A": 5.439, "mean_strain_in_plane_percent": -0.13, "strain_along_growth_axis_percent": 0.04, "mean_tensile_stress_in_plane_GPa": -0.2, "mean_bond_lengths_A": {"Si–Ge": 2.384, "Si–Si": 2.351}, "band_gap_eV": {"HSE06": 1.116, "HSE06 with spin–orbit coupling": 1.097}, "HSE06_valleys_above_conduction_edge_eV": {"Δ": [0.0, 0.0, 0.01], "X": [0.12, 0.12, 0.14], "L": [1.07, 1.07, 1.07, 1.07], "Γ": [2.16]}, "splitting_of_top_two_valence_bands_from_its_parents_under_this_strain_eV": 0.011, "small_cells_own_highest_level_above_the_valence_edge_eV": -0.001, "structure_before_relaxing": {"cell_A": [[7.682, 0.0, 0.0], [0.0, 7.682, 0.0], [0.0, 0.0, 10.891]], "symbols": ["Si", "Si", "Si", "Si", "Si", "Si", "Si", "Si", "Si", "Si", "Si", "Si", "Si", "Si", "Si", "Si", "Si", "Si", "Si", "Si", "Si", "Si", "Si", "Si", "Si", "Si", "Si", "Si", "Si", "Ge", "Si", "Si"], "positions_A": [[0.0, 0.0, 0.681], [1.92, 0.0, 2.042], [1.92, 1.92, 3.403], [0.0, 1.92, 4.765], [0.0, 0.0, 6.126], [1.92, 0.0, 7.488], [1.92, 1.92, 8.849], [0.0, 1.92, 10.21], [0.0, 3.841, 0.681], [1.92, 3.841, 2.042], [1.92, 5.762, 3.403], [0.0, 5.762, 4.765], [0.0, 3.841, 6.126], [1.92, 3.841, 7.488], [1.92, 5.762, 8.849], [0.0, 5.762, 10.21], [3.841, 0.0, 0.681], [5.762, 0.0, 2.042], [5.762, 1.92, 3.403], [3.841, 1.92, 4.765], [3.841, 0.0, 6.126], [5.762, 0.0, 7.488], [5.762, 1.92, 8.849], [3.841, 1.92, 10.21], [3.841, 3.841, 0.681], [5.762, 3.841, 2.042], [5.762, 5.762, 3.403], [3.841, 5.762, 4.765], [3.841, 3.841, 6.126], [5.762, 3.841, 7.488], [5.762, 5.762, 8.849], [3.841, 5.762, 10.21]]}, "structure_after_relaxing": {"cell_A": [[7.682, 0.0, 0.0], [0.0, 7.682, 0.0], [0.0, 0.0, 10.882]], "symbols": ["Si", "Si", "Si", "Si", "Si", "Si", "Si", "Si", "Si", "Si", "Si", "Si", "Si", "Si", "Si", "Si", "Si", "Si", "Si", "Si", "Si", "Si", "Si", "Si", "Si", "Si", "Si", "Si", "Si", "Ge", "Si", "Si"], "positions_A": [[0.003, 0.0, 0.685], [1.92, 0.0, 2.04], [1.92, 1.917, 3.396], [0.004, 1.917, 4.756], [0.001, -0.0, 6.122], [1.92, 0.0, 7.482], [1.92, 1.92, 8.841], [0.004, 1.917, 10.207], [-0.0, 3.841, 0.68], [1.92, 3.841, 2.04], [1.92, 5.765, 3.396], [0.004, 5.765, 4.756], [0.024, 3.841, 6.102], [1.92, 3.841, 7.481], [1.92, 5.762, 8.841], [0.004, 5.765, 10.207], [3.838, 0.0, 0.685], [5.762, 0.0, 2.041], [5.762, 1.921, 3.401], [3.837, 1.917, 4.756], [3.84, -0.0, 6.122], [5.762, -0.0, 7.483], [5.762, 1.897, 8.862], [3.837, 1.917, 10.207], [3.841, 3.841, 0.68], [5.762, 3.841, 2.04], [5.762, 5.761, 3.401], [3.837, 5.765, 4.756], [3.817, 3.841, 6.102], [5.762, 3.841, 7.482], [5.762, 5.785, 8.862], [3.837, 5.765, 10.207]]}}, "second_layer": {"material": "Si0.71875Ge0.28125", "cell": "one special quasirandom structure of 32 atoms", "unstrained_a_by_Vegards_law_A": 5.493, "mean_strain_in_plane_percent": -1.11, "strain_along_growth_axis_percent": 0.62, "mean_tensile_stress_in_plane_GPa": -1.8, "mean_bond_lengths_A": {"Ge–Ge": 2.413, "Si–Ge": 2.383, "Si–Si": 2.345}, "band_gap_eV": {"HSE06": 0.957, "HSE06 with spin–orbit coupling": 0.915}, "HSE06_valleys_above_conduction_edge_eV": {"Δ": [0.0, 0.0, 0.14], "X": [0.11, 0.12, 0.22], "L": [0.84, 0.84, 0.83, 0.84], "Γ": [2.12]}, "splitting_of_top_two_valence_bands_from_its_parents_under_this_strain_eV": 0.059, "small_cells_own_highest_level_above_the_valence_edge_eV": -0.001, "structure_before_relaxing": {"cell_A": [[7.682, 0.0, 0.0], [0.0, 7.682, 0.0], [0.0, 0.0, 11.102]], "symbols": ["Si", "Si", "Si", "Si", "Ge", "Si", "Si", "Ge", "Si", "Si", "Si", "Si", "Si", "Ge", "Si", "Si", "Ge", "Si", "Si", "Si", "Ge", "Ge", "Ge", "Si", "Si", "Si", "Ge", "Si", "Si", "Si", "Ge", "Si"], "positions_A": [[0.0, 0.0, 0.694], [1.92, 0.0, 2.082], [1.92, 1.92, 3.469], [0.0, 1.92, 4.857], [0.0, 0.0, 6.245], [1.92, 0.0, 7.633], [1.92, 1.92, 9.02], [0.0, 1.92, 10.408], [0.0, 3.841, 0.694], [1.92, 3.841, 2.082], [1.92, 5.762, 3.469], [0.0, 5.762, 4.857], [0.0, 3.841, 6.245], [1.92, 3.841, 7.633], [1.92, 5.762, 9.02], [0.0, 5.762, 10.408], [3.841, 0.0, 0.694], [5.762, 0.0, 2.082], [5.762, 1.92, 3.469], [3.841, 1.92, 4.857], [3.841, 0.0, 6.245], [5.762, 0.0, 7.633], [5.762, 1.92, 9.02], [3.841, 1.92, 10.408], [3.841, 3.841, 0.694], [5.762, 3.841, 2.082], [5.762, 5.762, 3.469], [3.841, 5.762, 4.857], [3.841, 3.841, 6.245], [5.762, 3.841, 7.633], [5.762, 5.762, 9.02], [3.841, 5.762, 10.408]]}, "structure_after_relaxing": {"cell_A": [[7.682, 0.0, 0.0], [0.0, 7.682, 0.0], [0.0, 0.0, 11.054]], "symbols": ["Si", "Si", "Si", "Si", "Ge", "Si", "Si", "Ge", "Si", "Si", "Si", "Si", "Si", "Ge", "Si", "Si", "Ge", "Si", "Si", "Si", "Ge", "Ge", "Ge", "Si", "Si", "Si", "Ge", "Si", "Si", "Si", "Ge", "Si"], "positions_A": [[0.007, -0.021, 0.724], [1.901, -0.003, 2.109], [1.917, 1.935, 3.444], [0.004, 1.948, 4.805], [0.039, 0.004, 6.192], [1.925, -0.0, 7.642], [1.941, 1.909, 8.986], [0.03, 1.923, 10.395], [0.013, 3.861, 0.721], [1.923, 3.844, 2.078], [1.92, 5.747, 3.449], [0.027, 5.734, 4.826], [-0.011, 3.838, 6.192], [1.921, 3.841, 7.594], [1.917, 5.773, 9.008], [0.024, 5.757, 10.4], [3.834, 0.003, 0.701], [5.781, 0.02, 2.078], [5.765, 1.928, 3.442], [3.837, 1.945, 4.799], [3.803, -0.0, 6.186], [5.758, -0.005, 7.594], [5.74, 1.959, 8.985], [3.813, 1.948, 10.373], [3.826, 3.839, 0.7], [5.758, 3.822, 2.047], [5.761, 5.755, 3.449], [3.814, 5.737, 4.82], [3.853, 3.841, 6.186], [5.762, 3.846, 7.546], [5.765, 5.723, 9.008], [3.817, 5.735, 10.378]]}}, "superlattice_before_relaxing": {"cell_A": [[7.682, 0.0, 0.0], [0.0, 7.682, 0.0], [0.0, 0.0, 32.904]], "symbols": ["Si", "Si", "Si", "Si", "Si", "Si", "Si", "Si", "Si", "Si", "Si", "Si", "Si", "Si", "Si", "Si", "Si", "Si", "Si", "Si", "Si", "Si", "Si", "Si", "Si", "Si", "Si", "Si", "Si", "Ge", "Si", "Si", "Si", "Si", "Si", "Si", "Si", "Si", "Si", "Si", "Si", "Si", "Si", "Si", "Si", "Si", "Si", "Si", "Si", "Si", "Si", "Si", "Ge", "Si", "Si", "Ge", "Si", "Si", "Si", "Si", "Si", "Ge", "Si", "Si", "Ge", "Si", "Si", "Si", "Ge", "Ge", "Ge", "Si", "Si", "Si", "Ge", "Si", "Si", "Si", "Ge", "Si", "Si", "Si", "Si", "Si", "Si", "Si", "Si", "Si", "Ge", "Si", "Si", "Si", "Si", "Si", "Ge", "Si"], "positions_A": [[0.003, 0.0, 0.685], [1.92, 0.0, 2.04], [1.92, 1.917, 3.396], [0.004, 1.917, 4.756], [0.001, 0.0, 6.122], [1.92, 0.0, 7.482], [1.92, 1.92, 8.841], [0.004, 1.917, 10.207], [7.682, 3.841, 0.68], [1.92, 3.841, 2.04], [1.92, 5.765, 3.396], [0.004, 5.765, 4.756], [0.024, 3.841, 6.102], [1.92, 3.841, 7.481], [1.92, 5.762, 8.841], [0.004, 5.765, 10.207], [3.838, 0.0, 0.685], [5.762, 0.0, 2.041], [5.762, 1.921, 3.401], [3.837, 1.917, 4.756], [3.84, 0.0, 6.122], [5.762, 7.682, 7.483], [5.762, 1.897, 8.862], [3.837, 1.917, 10.207], [3.841, 3.841, 0.68], [5.762, 3.841, 2.04], [5.762, 5.761, 3.401], [3.837, 5.765, 4.756], [3.817, 3.841, 6.102], [5.762, 3.841, 7.482], [5.762, 5.785, 8.862], [3.837, 5.765, 10.207], [0.003, 0.0, 11.568], [1.92, 0.0, 12.923], [1.92, 1.917, 14.278], [0.004, 1.917, 15.639], [7.682, 3.841, 11.562], [1.92, 3.841, 12.922], [1.92, 5.765, 14.278], [0.004, 5.765, 15.639], [3.838, 0.0, 11.568], [5.762, 0.0, 12.923], [5.762, 1.921, 14.283], [3.837, 1.917, 15.639], [3.841, 3.841, 11.562], [5.762, 3.841, 12.923], [5.762, 5.761, 14.283], [3.837, 5.765, 15.639], [0.007, 7.661, 17.047], [1.901, 7.679, 18.432], [1.917, 1.935, 19.767], [0.004, 1.948, 21.129], [0.039, 0.004, 22.516], [1.925, 7.682, 23.965], [1.941, 1.909, 25.31], [0.03, 1.923, 26.719], [0.013, 3.861, 17.045], [1.923, 3.844, 18.401], [1.92, 5.747, 19.773], [0.027, 5.734, 21.149], [7.671, 3.838, 22.515], [1.921, 3.841, 23.918], [1.917, 5.773, 25.332], [0.024, 5.757, 26.724], [3.834, 0.003, 17.025], [5.781, 0.02, 18.402], [5.765, 1.928, 19.766], [3.837, 1.945, 21.123], [3.803, 7.682, 22.51], [5.758, 7.677, 23.917], [5.74, 1.959, 25.308], [3.813, 1.948, 26.697], [3.826, 3.839, 17.024], [5.758, 3.822, 18.371], [5.761, 5.755, 19.773], [3.814, 5.737, 21.144], [3.853, 3.841, 22.51], [5.762, 3.846, 23.87], [5.765, 5.723, 25.331], [3.817, 5.735, 26.702], [0.007, 7.661, 28.101], [1.901, 7.679, 29.486], [1.917, 1.935, 30.821], [0.004, 1.948, 32.182], [0.013, 3.861, 28.099], [1.923, 3.844, 29.455], [1.92, 5.747, 30.827], [0.027, 5.734, 32.203], [3.834, 0.003, 28.078], [5.781, 0.02, 29.455], [5.765, 1.928, 30.819], [3.837, 1.945, 32.177], [3.826, 3.839, 28.078], [5.758, 3.822, 29.424], [5.761, 5.755, 30.826], [3.814, 5.737, 32.197]]}, "superlattice_after_relaxing": {"cell_A": [[7.682, 0.0, 0.0], [0.0, 7.682, 0.0], [0.0, 0.0, 32.904]], "symbols": ["Si", "Si", "Si", "Si", "Si", "Si", "Si", "Si", "Si", "Si", "Si", "Si", "Si", "Si", "Si", "Si", "Si", "Si", "Si", "Si", "Si", "Si", "Si", "Si", "Si", "Si", "Si", "Si", "Si", "Ge", "Si", "Si", "Si", "Si", "Si", "Si", "Si", "Si", "Si", "Si", "Si", "Si", "Si", "Si", "Si", "Si", "Si", "Si", "Si", "Si", "Si", "Si", "Ge", "Si", "Si", "Ge", "Si", "Si", "Si", "Si", "Si", "Ge", "Si", "Si", "Ge", "Si", "Si", "Si", "Ge", "Ge", "Ge", "Si", "Si", "Si", "Ge", "Si", "Si", "Si", "Ge", "Si", "Si", "Si", "Si", "Si", "Si", "Si", "Si", "Si", "Ge", "Si", "Si", "Si", "Si", "Si", "Ge", "Si"], "positions_A": [[-0.002, 0.005, 0.662], [1.92, 0.007, 2.02], [1.92, 1.914, 3.392], [0.002, 1.916, 4.751], [-0.0, -0.001, 6.117], [1.921, -0.0, 7.477], [1.921, 1.919, 8.839], [0.004, 1.914, 10.207], [7.684, 3.836, 0.675], [1.922, 3.834, 2.034], [1.921, 5.768, 3.378], [0.004, 5.766, 4.745], [0.024, 3.842, 6.095], [1.921, 3.841, 7.477], [1.921, 5.763, 8.839], [0.004, 5.767, 10.206], [3.842, 0.008, 0.665], [5.762, 0.001, 2.028], [5.761, 1.92, 3.392], [3.838, 1.915, 4.75], [3.841, -0.001, 6.117], [5.76, 7.681, 7.479], [5.76, 1.895, 8.861], [3.836, 1.916, 10.211], [3.838, 3.833, 0.668], [5.76, 3.84, 2.03], [5.761, 5.762, 3.389], [3.836, 5.767, 4.745], [3.817, 3.842, 6.094], [5.761, 3.842, 7.478], [5.76, 5.786, 8.861], [3.837, 5.766, 10.21], [0.005, -0.001, 11.574], [1.92, -0.003, 12.939], [1.916, 1.926, 14.282], [0.004, 1.919, 15.652], [7.681, 3.842, 11.557], [1.914, 3.844, 12.921], [1.916, 5.756, 14.294], [-0.002, 5.763, 15.662], [3.835, -0.001, 11.575], [5.762, -0.001, 12.929], [5.766, 1.922, 14.286], [3.837, 1.943, 15.63], [3.841, 3.842, 11.567], [5.767, 3.841, 12.923], [5.766, 5.76, 14.289], [3.843, 5.739, 15.64], [0.005, 7.688, 17.025], [1.896, 7.684, 18.42], [1.917, 1.939, 19.756], [0.007, 1.95, 21.126], [0.042, 0.003, 22.515], [1.926, 7.681, 23.969], [1.942, 1.91, 25.314], [0.032, 1.926, 26.727], [-0.001, 3.835, 17.013], [1.919, 3.839, 18.371], [1.915, 5.743, 19.752], [0.031, 5.733, 21.145], [7.672, 3.838, 22.514], [1.922, 3.842, 23.918], [1.918, 5.772, 25.337], [0.026, 5.755, 26.732], [3.836, 0.005, 17.024], [5.786, 0.026, 18.396], [5.766, 1.927, 19.768], [3.834, 1.946, 21.119], [3.799, 7.68, 22.504], [5.757, 7.677, 23.918], [5.739, 1.962, 25.313], [3.811, 1.951, 26.705], [3.842, 3.836, 17.013], [5.763, 3.816, 18.37], [5.767, 5.756, 19.764], [3.81, 5.736, 21.128], [3.852, 3.844, 22.504], [5.761, 3.847, 23.868], [5.765, 5.72, 25.337], [3.815, 5.732, 26.711], [0.007, 7.66, 28.108], [1.901, 7.677, 29.492], [1.916, 1.921, 30.843], [-0.004, 1.926, 32.203], [0.018, 3.862, 28.117], [1.924, 3.845, 29.488], [1.922, 5.761, 30.855], [0.02, 5.756, 32.227], [3.835, 0.003, 28.084], [5.782, 0.019, 29.463], [5.766, 1.927, 30.827], [3.844, 1.92, 32.194], [3.821, 3.839, 28.095], [5.757, 3.822, 29.436], [5.76, 5.756, 30.839], [3.82, 5.762, 32.23]]}, "run_times": ["r²SCAN+rVV10 relaxation of a strained layer in VASP, 2 runs (32 atoms): 702 to 1,381 s each on 16 vCPUs (AMD EPYC, Intel Xeon).", "r²SCAN and HSE06 levels of a strained layer in VASP, 2 runs (32 atoms): 730 to 746 s each on 16 vCPUs (AMD EPYC).", "r²SCAN levels of a strained layer, without and with spin–orbit coupling, in VASP, 2 runs (32 atoms): 376 to 443 s each on 16 vCPUs (AMD EPYC).", "r²SCAN relaxation of the superlattice in VASP (96 atoms): 404 s on 60 vCPUs (AMD EPYC)."]}